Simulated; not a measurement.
{"formula": "La3ScSn2", "space_group": "Immm", "property": "relaxed structure and formation energy", "method": {"name": "r²SCAN", "program": "dft", "known_error": "On alloys and other crystals with few anions or none in our tests, it missed measured formation enthalpies by 0.05 eV per atom and volumes by 1.5% on average. Its competing phases and elements may have used any of our builds. Put on one zero, their energies agreed within 0.13 meV per atom in nine of ten, but about one magnetic run in fifty ended in another state."}, "notes": ["A learned potential took the relaxation's first steps, and DFT finished it. No distortion of lower symmetry was looked for, except any that an order of spins or orbitals brings, so the crystal may be unstable against one.", "The values with spin–orbit coupling rest on a further run, with no atom moved and the spins started along c. All the others leave it out.", "The hull is built from a list of measured and predicted phases of these elements, in the same method. Most of those were relaxed by a learned potential and then loosely by DFT, which in a few left the potential's cell as it was.", "In our tests the cohesive energies of 22 transition metals missed by 0.4 eV per atom on average, and a compound carries its elements' errors in proportion.", "The states at the Fermi level are averaged over about 0.1 eV.", "A label such as La1 counts that element's sites, in the structure's order.", "The formation energy is relative to double hcp La, hcp Sc (ferromagnetic in r²SCAN, unlike the real metal; the moments lower that metal by about 40 meV per Sc atom) and grey Sn.", "Our list of phases has no other structure of this formula, so none was compared.", "r²SCAN puts grey tin, the reference for Sn, about 0.1 eV per atom too far below white tin, the metal (against the real difference in Mehl et al., arXiv:2010.07168). So a metal's formation energy can be about 0.1 eV too high for each Sn atom, as our fit to measured intermetallics also finds, with a wide scatter. That changes its energy above the hull only where elemental Sn is a competing phase.", "r²SCAN can give a metal moments that are too large, or that the real one lacks, and can choose the wrong order."], "structure": {"cell": {"a": 4.565, "b": 4.9, "c": 17.31}, "sites": [["La", "2a", 0, 0, 0], ["La", "4j", 0.5, 0, 0.1773], ["Sc", "2c", 0.5, 0.5, 0], ["Sn", "4j", 0.5, 0, 0.3708]], "relaxed_in": "r²SCAN", "before_relaxation": {"source": "a calculated one from the Alexandria database", "space_group": "Immm", "cell": {"a": 4.503, "b": 4.888, "c": 17.358}, "sites": [["La", "2a", 0, 0, 0], ["La", "4j", 0.5, 0, 0.178], ["Sc", "2c", 0.5, 0.5, 0], ["Sn", "4j", 0.5, 0, 0.3705]]}}, "values": {"formation_energy_eV_per_atom": -0.718, "energy_above_hull_meV_per_atom": 41, "cohesive_energy_eV_per_atom": 4.44, "band_gap_eV": 0.0, "states_at_fermi_level_per_eV_per_atom": 0.71, "unenhanced_sommerfeld_coefficient_mJ_per_K2_per_mol_of_atoms": 1.68, "density_g_per_cm3": 6.0, "volume_Å3_per_atom": 32.27, "magnetic_order": "ferromagnetic", "kind_of_order_is_decided_in_this_method": true, "net_moment_μB_per_formula_unit": 2.24, "formation_energy_with_spin_orbit_eV_per_atom": -0.721, "band_gap_with_spin_orbit_eV": 0.0, "states_at_fermi_level_with_spin_orbit_per_eV_per_atom": 0.72, "dimensions_of_bonding": 3, "is_polar": false, "nearest_neighbours_Å": {"Sc–Sn": 3.2, "La–Sn": 3.32}, "neighbours": {"La1": "4 Sn at 3.32 Å, 4 Sc at 3.35 Å and 4 La at 3.83 Å", "La2": "5 Sn (1 at 3.35 and 4 at 3.45 Å), 6 La (2 at 3.83 and 4 at 4.19 Å) and 2 Sc at 3.93 Å", "Sc": "4 Sn at 3.20 Å and 8 La (4 at 3.35 and 4 at 3.93 Å)", "Sn": "2 Sc at 3.20 Å and 7 La (2 at 3.32, 1 at 3.35 and 4 at 3.45 Å)"}, "lowest_mixture_of_other_formulas": [{"formula": "LaScSn", "space_group": "I4/mmm", "share_of_atoms": 0.5, "formation_energy_eV_per_atom": -0.778, "structure_is_by_analogy": true}, {"formula": "La5Sn3", "space_group": "P6_3/mcm", "share_of_atoms": 0.333, "formation_energy_eV_per_atom": -0.832, "structure_is_from": "the Materials Project"}, {"formula": "La3Sn", "space_group": "Pm-3m", "share_of_atoms": 0.167, "formation_energy_eV_per_atom": -0.556, "structure_is_from": "the Materials Project"}], "energy_above_that_mixture_meV_per_atom": 41}, "run_times": {"relaxation_and_ground_state": ["The learned potential PET-MAD, first guess at the structure, which DFT may not use (6 atoms): 10 s on 4 vCPUs (AMD EPYC).", "r²SCAN single point, 7 runs (6 atoms): from 11 s (48 k-points, spin-polarised) to 29 s (243 k-points, spin-polarised, light settings) on 4 vCPUs (AMD EPYC), summing to 2.5 min.", "r²SCAN single point, 11 runs (spin-polarised): from 17 s to 61 s (both of those: 12 atoms, 144 k-points, light settings) on 16 vCPUs (AMD EPYC), summing to 5.4 min.", "r²SCAN relaxation, 2 runs (spin-polarised): 16 s (6 atoms, 240 k-points, 5 steps) and 34 s (12 atoms, 120 k-points, 4 steps) on 16 vCPUs (AMD EPYC).", "r²SCAN single point with band energies (6 atoms, 576 k-points, bands at 220 k-points, spin-polarised): 25 s on 16 vCPUs (AMD EPYC).", "r²SCAN single point with density of states (6 atoms, 144 k-points, 1,152-point k-mesh for the density of states, spin-polarised): 16 s on 16 vCPUs (AMD EPYC).", "r²SCAN+SOC single point with density of states (6 atoms, 144 k-points, 1,152-point k-mesh for the density of states): 42 s on 16 vCPUs (AMD EPYC).", "Together these used 2.2 vCPU-hours."]}}